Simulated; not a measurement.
{"formula": "SrScBi3", "space_group": "Pbcm", "property": "electric field gradients and quadrupole couplings", "method": {"name": "r²SCAN+rVV10", "program": "dft", "known_error": "In our tests on 74 crystals, 83 quadrupole couplings of various elements lay typically 10% from the measured ones, and within 25% four times in five, though small ones can be far off."}, "notes": ["The gradients are for atoms at rest. Vzz is the tensor's principal value of largest size. A coupling is the size of eQVzz/h, for the isotope's tabulated quadrupole moment Q (Stone, IAEA, INDC(NDS)-0833, 2021, and for Bi arXiv:2503.19488). A site's number counts its element's sites in the structure's order. The gradients are calculated with harder PAW data than usual, which can change the gradients at elements other than Bi by about a tenth.", "Spin–orbit coupling is left out, which can move the gradients at and beside Bi. In our tests it moved some heavy elements' by next to nothing, and Bi's in Bi₂Se₃ by over half."], "caution": "Some of these results are doubtful; see the notes after them.", "structure": {"cell": {"a": 14.513, "b": 6.338, "c": 6.85}, "sites": [["Sr", "4d", 0.1855, 0.0126, 0.25], ["Sc", "4c", 0.5921, 0.25, 0], ["Bi", "4c", 0.9936, 0.25, 0], ["Bi", "4d", 0.2771, 0.4982, 0.25], ["Bi", "4d", 0.4285, 0.1402, 0.25]], "relaxed_in": "r²SCAN+rVV10", "starting_structure": "a calculated one from the Alexandria database"}, "values": {"sites": {"Sr": {"Vzz_1e21_V_per_m2": -1.37, "asymmetry": 0.58, "isotope": "87Sr", "quadrupole_coupling_size_MHz": 10.1, "highest_NQR_line_MHz": 1.64}, "Sc": {"Vzz_1e21_V_per_m2": -1.6, "asymmetry": 0.97, "isotope": "45Sc", "quadrupole_coupling_size_MHz": 8.54, "highest_NQR_line_MHz": 1.64}, "Bi1": {"Vzz_1e21_V_per_m2": -96.0, "asymmetry": 0.05, "Vzz_axis": "along a", "isotope": "209Bi", "quadrupole_coupling_size_MHz": 980, "highest_NQR_line_MHz": 163}, "Bi2": {"Vzz_1e21_V_per_m2": 86.4, "asymmetry": 0.17, "Vzz_axis": "towards a neighbouring Bi", "isotope": "209Bi", "quadrupole_coupling_size_MHz": 881, "highest_NQR_line_MHz": 147}, "Bi3": {"Vzz_1e21_V_per_m2": 75.6, "asymmetry": 0.13, "Vzz_axis": "towards a neighbouring Bi", "isotope": "209Bi", "quadrupole_coupling_size_MHz": 772, "highest_NQR_line_MHz": 128}}}, "ground_state": {"method": "r²SCAN+rVV10", "program": "dft", "energy_above_hull_meV_per_atom": 91, "magnetic_order": "none"}, "notes_on_the_results": {"notes": ["At Bi1, a coarser mesh of k-points changes the gradient by 5%.", "By Löwdin's projections, Bi1's p orbital along the axis of Vzz holds 1.41 electrons, and the two across it 0.97 each on average; Bi2's p orbital along the axis of Vzz holds 0.99 electrons, and the two across it 1.38 each on average; Bi3's p orbital along the axis of Vzz holds 0.98 electrons, and the two across it 1.31 each on average. These counts move charge from anions to cations, so they compare only between sites with like neighbours, and to about 0.03 electron. In our tests such counts followed large changes of a gradient, but not always those of about 10%.", "At Sr and Sc, a coarser mesh of k-points may change the gradient by up to a quarter, or by 0.04 × 10²¹ V/m² where it is small.", "Where the asymmetry is near 1, Vzz's sign and axis say little."]}, "run_times": {"this_property": ["r²SCAN+rVV10 single point with electric field gradients, 2 runs (20 atoms, 800 eV cutoff): 50 s (294 k-points) and 2.7 min (144 k-points) on 16 vCPUs.", "r²SCAN+rVV10 single point (20 atoms, 144 k-points): 19 s on 16 vCPUs (AMD EPYC).", "Together these used 62 vCPU-minutes."]}}